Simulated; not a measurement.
{"material": "In₀.₃₁₂₅Ga₀.₆₈₇₅As/ZnSe₀.₇₅Te₀.₂₅ on InP(110)", "family": "junctions between semiconductors of different families", "design": {"substrate": "InP", "face": "110", "first": "In0.3125Ga0.6875As", "second": "ZnSe0.75Te0.25"}, "junction": "In₀.₃₁₂₅Ga₀.₆₈₇₅As/ZnSe₀.₇₅Te₀.₂₅ on InP(110)", "substrate": "InP", "face": "110", "method": "VASP. Each layer is strained to the substrate's lattice and relaxed in r²SCAN+rVV10. Its band edges are HSE06's, plus the shift that spin–orbit coupling gives the valence edge in r²SCAN. A superlattice of the two, relaxed in r²SCAN, lines them up. An alloy's conduction edge is the centre of its lowest unfolded valley. Its valence edge comes from the centre of its cell's three top levels, split again by the standard three-band formula, with its parents' calculated splitting under this strain and the cell's own strength of spin–orbit coupling.", "check_against_measurements": {"summary": "Against 14 measured junctions between families, the barrier for holes missed by 0.38 eV on average and by up to 0.75. Ten have germanium or its tin alloy as one side, six of them from one laboratory, and all ten steps came out too large in size. Only two join a III–V to a II–VI, and both came out about 0.2 eV too small. The other two, with silicon and copper chloride, came out 0.6 eV too small, and silicon-rich layers were left out of these rules after that was seen. Ten were measured on (001), where the offset depends on the interface's make-up, and all were calculated on (110). Barriers for electrons missed by 0.34 on average, their changes were no better than predicting none, and the gaps weren't scored.", "properties": {"barrier for holes": {"bar": "missed, with values 0.38 eV off on average against a bar of 0.34, though its error in a change is 0.17 where predicting no change has 0.49", "least_change_taken_as_resolved": "0.65 eV"}}, "failed": {"barrier for electrons": "an error in a change of 0.34 eV, against a bar of 0.17 and 0.33 for predicting no change"}}, "limits": "The atoms are at rest and the interfaces abrupt. Each layer is taken as coherent and uniform, whether or not it could be grown so. This method's gaps are mostly too small, by up to about 0.3 eV in cubic III–V compounds, 0.5 in cubic II–VI ones and 0.9 in ZnO, so it can close a narrow gap that is really open. Real interfaces between families mix and dope each other, which is left out. Against the centre of the top levels in cells of 256 atoms, in r²SCAN without spin–orbit coupling, an alloy's valence edge was mostly within 0.04 eV, but up to 0.12 too low in alloys of very unlike anions, whose highest, partly localised level lay up to 0.18 above it. The small cell also mixes the valleys, so the conduction edge can lie 0.3 eV above the cell's lowest level, and is then uncertain by about 0.1.", "definition": "A barrier is the step in energy that a carrier meets in passing from the first layer into the second, as the mean of the superlattice's two interfaces. For electrons it is the second layer's conduction edge less the first's, and for holes the first layer's valence edge less the second's.", "barriers_eV": {"HSE06": {"electrons": 0.581, "holes": 0.655}, "HSE06 with spin–orbit coupling": {"electrons": 0.581, "holes": 0.597}}, "alignment_as_calculated": "of type I, with both carriers in the first layer, though its smaller barrier is near enough to zero for the method's error to change the type", "first_layer": {"material": "In0.3125Ga0.6875As", "cell": "one special quasirandom structure of 32 atoms", "unstrained_a_by_Vegards_law_A": 5.787, "mean_strain_in_plane_percent": 1.69, "strain_along_growth_axis_percent": -0.95, "mean_tensile_stress_in_plane_GPa": 2.3, "mean_bond_lengths_A": {"Ga–As": 2.486, "In–As": 2.622}, "band_gap_eV": {"HSE06": 0.601, "HSE06 with spin–orbit coupling": 0.537}, "HSE06_valleys_above_conduction_edge_eV": {"Γ": [0.0], "L": [0.72, 0.71, 0.94, 0.93], "X": [1.36, 1.36, 1.28], "Δ": [1.35, 1.36, 1.33]}, "splitting_of_top_two_valence_bands_from_its_parents_under_this_strain_eV": 0.14, "small_cells_own_highest_level_above_the_valence_edge_eV": 0.012, "structure_before_relaxing": {"cell_A": [[8.323, 0.0, 0.0], [0.0, 11.77, 0.0], [0.0, 0.0, 8.102]], "symbols": ["In", "As", "Ga", "As", "In", "As", "In", "As", "Ga", "As", "In", "As", "Ga", "As", "Ga", "As", "In", "As", "Ga", "As", "Ga", "As", "Ga", "As", "Ga", "As", "Ga", "As", "Ga", "As", "Ga", "As"], "positions_A": [[0.0, 0.0, 1.013], [0.0, 1.471, 3.038], [2.081, 2.942, 3.038], [2.081, 4.414, 1.013], [0.0, 0.0, 5.064], [0.0, 1.471, 7.089], [2.081, 2.942, 7.089], [2.081, 4.414, 5.064], [0.0, 5.885, 1.013], [0.0, 7.356, 3.038], [2.081, 8.828, 3.038], [2.081, 10.299, 1.013], [0.0, 5.885, 5.064], [0.0, 7.356, 7.089], [2.081, 8.828, 7.089], [2.081, 10.299, 5.064], [4.161, 0.0, 1.013], [4.161, 1.471, 3.038], [6.242, 2.942, 3.038], [6.242, 4.414, 1.013], [4.161, 0.0, 5.064], [4.161, 1.471, 7.089], [6.242, 2.942, 7.089], [6.242, 4.414, 5.064], [4.161, 5.885, 1.013], [4.161, 7.356, 3.038], [6.242, 8.828, 3.038], [6.242, 10.299, 1.013], [4.161, 5.885, 5.064], [4.161, 7.356, 7.089], [6.242, 8.828, 7.089], [6.242, 10.299, 5.064]]}, "structure_after_relaxing": {"cell_A": [[8.323, 0.0, 0.0], [0.0, 11.77, 0.0], [0.0, 0.0, 8.107]], "symbols": ["In", "As", "Ga", "As", "In", "As", "In", "As", "Ga", "As", "In", "As", "Ga", "As", "Ga", "As", "In", "As", "Ga", "As", "Ga", "As", "Ga", "As", "Ga", "As", "Ga", "As", "Ga", "As", "Ga", "As"], "positions_A": [[-0.041, -0.013, 1.024], [0.006, 1.662, 3.042], [2.097, 3.031, 3.06], [2.091, 4.533, 1.098], [-0.031, -0.013, 5.059], [-0.108, 1.593, 7.095], [2.102, 2.998, 7.081], [2.082, 4.556, 4.987], [-0.036, 5.878, 1.01], [-0.104, 7.281, 3.052], [2.095, 8.739, 3.06], [2.076, 10.222, 0.92], [-0.033, 5.877, 5.067], [0.001, 7.339, 7.075], [2.099, 8.756, 7.069], [2.18, 10.316, 5.153], [4.197, -0.019, 1.022], [4.161, 1.571, 3.128], [6.229, 3.01, 3.058], [6.223, 4.426, 0.998], [4.203, -0.003, 5.064], [4.274, 1.501, 7.007], [6.225, 3.003, 7.076], [6.239, 4.45, 5.082], [4.19, 5.873, 1.011], [4.263, 7.257, 3.041], [6.224, 8.728, 3.058], [6.241, 10.105, 1.027], [4.192, 5.875, 5.068], [4.159, 7.316, 7.09], [6.224, 8.735, 7.073], [6.153, 10.198, 5.05]]}}, "second_layer": {"material": "ZnSe0.75Te0.25", "cell": "one special quasirandom structure of 32 atoms", "unstrained_a_by_Vegards_law_A": 5.757, "mean_strain_in_plane_percent": 2.22, "strain_along_growth_axis_percent": -1.43, "mean_tensile_stress_in_plane_GPa": 2.6, "mean_bond_lengths_A": {"Zn–Se": 2.487, "Zn–Te": 2.62}, "band_gap_eV": {"HSE06": 1.837, "HSE06 with spin–orbit coupling": 1.716}, "HSE06_valleys_above_conduction_edge_eV": {"Γ": [0.0], "L": [1.02, 1.02, 1.29, 1.29], "X": [1.52, 1.52, 1.44], "Δ": [1.6, 1.6, 1.54]}, "splitting_of_top_two_valence_bands_from_its_parents_under_this_strain_eV": 0.172, "small_cells_own_highest_level_above_the_valence_edge_eV": -0.019, "structure_before_relaxing": {"cell_A": [[8.323, 0.0, 0.0], [0.0, 11.77, 0.0], [0.0, 0.0, 8.035]], "symbols": ["Zn", "Se", "Zn", "Se", "Zn", "Se", "Zn", "Se", "Zn", "Se", "Zn", "Se", "Zn", "Te", "Zn", "Se", "Zn", "Se", "Zn", "Se", "Zn", "Te", "Zn", "Te", "Zn", "Se", "Zn", "Se", "Zn", "Te", "Zn", "Se"], "positions_A": [[0.0, 0.0, 1.004], [0.0, 1.471, 3.013], [2.081, 2.942, 3.013], [2.081, 4.414, 1.004], [0.0, 0.0, 5.022], [0.0, 1.471, 7.031], [2.081, 2.942, 7.031], [2.081, 4.414, 5.022], [0.0, 5.885, 1.004], [0.0, 7.356, 3.013], [2.081, 8.828, 3.013], [2.081, 10.299, 1.004], [0.0, 5.885, 5.022], [0.0, 7.356, 7.031], [2.081, 8.828, 7.031], [2.081, 10.299, 5.022], [4.161, 0.0, 1.004], [4.161, 1.471, 3.013], [6.242, 2.942, 3.013], [6.242, 4.414, 1.004], [4.161, 0.0, 5.022], [4.161, 1.471, 7.031], [6.242, 2.942, 7.031], [6.242, 4.414, 5.022], [4.161, 5.885, 1.004], [4.161, 7.356, 3.013], [6.242, 8.828, 3.013], [6.242, 10.299, 1.004], [4.161, 5.885, 5.022], [4.161, 7.356, 7.031], [6.242, 8.828, 7.031], [6.242, 10.299, 5.022]]}, "structure_after_relaxing": {"cell_A": [[8.323, 0.0, 0.0], [0.0, 11.77, 0.0], [0.0, 0.0, 8.025]], "symbols": ["Zn", "Se", "Zn", "Se", "Zn", "Se", "Zn", "Se", "Zn", "Se", "Zn", "Se", "Zn", "Te", "Zn", "Se", "Zn", "Se", "Zn", "Se", "Zn", "Te", "Zn", "Te", "Zn", "Se", "Zn", "Se", "Zn", "Te", "Zn", "Se"], "positions_A": [[0.017, -0.006, 1.014], [0.011, 1.457, 2.996], [2.066, 2.878, 3.003], [2.063, 4.398, 1.048], [-0.0, 0.004, 5.0], [0.019, 1.46, 7.033], [1.996, 2.992, 7.024], [2.068, 4.398, 4.967], [0.004, 5.813, 1.105], [0.014, 7.4, 2.99], [2.063, 8.805, 3.003], [2.06, 10.34, 1.061], [0.092, 5.885, 4.909], [0.02, 7.401, 7.036], [2.082, 9.007, 7.027], [2.068, 10.349, 4.961], [4.146, -0.103, 1.105], [4.141, 1.462, 2.991], [6.242, 2.798, 2.938], [6.258, 4.402, 1.062], [4.167, -0.066, 4.911], [4.147, 1.459, 7.038], [6.334, 2.916, 7.128], [6.253, 4.406, 4.985], [4.154, 5.792, 1.09], [4.148, 7.402, 2.983], [6.261, 8.799, 3.008], [6.262, 10.342, 1.051], [4.069, 5.879, 4.912], [4.145, 7.401, 7.035], [6.246, 8.969, 7.021], [6.26, 10.342, 4.965]]}}, "superlattice_before_relaxing": {"cell_A": [[8.323, 0.0, 0.0], [0.0, 11.77, 0.0], [0.0, 0.0, 32.263]], "symbols": ["In", "As", "Ga", "As", "In", "As", "In", "As", "Ga", "As", "In", "As", "Ga", "As", "Ga", "As", "In", "As", "Ga", "As", "Ga", "As", "Ga", "As", "Ga", "As", "Ga", "As", "Ga", "As", "Ga", "As", "In", "As", "Ga", "As", "In", "As", "In", "As", "Ga", "As", "In", "As", "Ga", "As", "Ga", "As", "In", "As", "Ga", "As", "Ga", "As", "Ga", "As", "Ga", "As", "Ga", "As", "Ga", "As", "Ga", "As", "Zn", "Se", "Zn", "Se", "Zn", "Se", "Zn", "Se", "Zn", "Se", "Zn", "Se", "Zn", "Te", "Zn", "Se", "Zn", "Se", "Zn", "Se", "Zn", "Te", "Zn", "Te", "Zn", "Se", "Zn", "Se", "Zn", "Te", "Zn", "Se", "Zn", "Se", "Zn", "Se", "Zn", "Se", "Zn", "Se", "Zn", "Se", "Zn", "Se", "Zn", "Te", "Zn", "Se", "Zn", "Se", "Zn", "Se", "Zn", "Te", "Zn", "Te", "Zn", "Se", "Zn", "Se", "Zn", "Te", "Zn", "Se"], "positions_A": [[8.282, 11.757, 1.024], [0.006, 1.662, 3.042], [2.097, 3.031, 3.06], [2.091, 4.533, 1.098], [8.292, 11.757, 5.059], [8.215, 1.593, 7.095], [2.102, 2.998, 7.081], [2.082, 4.556, 4.987], [8.287, 5.878, 1.01], [8.218, 7.281, 3.052], [2.095, 8.739, 3.06], [2.076, 10.222, 0.92], [8.289, 5.877, 5.067], [0.001, 7.339, 7.075], [2.099, 8.756, 7.069], [2.18, 10.316, 5.153], [4.197, 11.751, 1.022], [4.161, 1.571, 3.128], [6.229, 3.01, 3.058], [6.223, 4.426, 0.998], [4.203, 11.767, 5.064], [4.274, 1.501, 7.007], [6.225, 3.003, 7.076], [6.239, 4.45, 5.082], [4.19, 5.873, 1.011], [4.263, 7.257, 3.041], [6.224, 8.728, 3.058], [6.241, 10.105, 1.027], [4.192, 5.875, 5.068], [4.159, 7.316, 7.09], [6.224, 8.735, 7.073], [6.153, 10.198, 5.05], [8.282, 11.757, 9.13], [0.006, 1.662, 11.149], [2.097, 3.031, 11.167], [2.091, 4.533, 9.205], [8.292, 11.757, 13.165], [8.215, 1.593, 15.202], [2.102, 2.998, 15.188], [2.082, 4.556, 13.094], [8.287, 5.878, 9.117], [8.218, 7.281, 11.159], [2.095, 8.739, 11.167], [2.076, 10.222, 9.027], [8.289, 5.877, 13.174], [0.001, 7.339, 15.182], [2.099, 8.756, 15.176], [2.18, 10.316, 13.26], [4.197, 11.751, 9.129], [4.161, 1.571, 11.234], [6.229, 3.01, 11.164], [6.223, 4.426, 9.105], [4.203, 11.767, 13.17], [4.274, 1.501, 15.113], [6.225, 3.003, 15.183], [6.239, 4.45, 13.188], [4.19, 5.873, 9.117], [4.263, 7.257, 11.148], [6.224, 8.728, 11.165], [6.241, 10.105, 9.134], [4.192, 5.875, 13.175], [4.159, 7.316, 15.197], [6.224, 8.735, 15.18], [6.153, 10.198, 13.157], [0.017, 11.764, 17.227], [0.011, 1.457, 19.21], [2.066, 2.878, 19.216], [2.063, 4.398, 17.261], [8.323, 0.004, 21.213], [0.019, 1.46, 23.247], [1.996, 2.992, 23.237], [2.068, 4.398, 21.18], [0.004, 5.813, 17.318], [0.014, 7.4, 19.203], [2.063, 8.805, 19.216], [2.06, 10.34, 17.274], [0.092, 5.885, 21.122], [0.02, 7.401, 23.249], [2.082, 9.007, 23.24], [2.068, 10.349, 21.174], [4.146, 11.667, 17.318], [4.141, 1.462, 19.204], [6.242, 2.798, 19.151], [6.258, 4.402, 17.276], [4.167, 11.704, 21.125], [4.147, 1.459, 23.251], [6.334, 2.916, 23.341], [6.253, 4.406, 21.198], [4.154, 5.792, 17.303], [4.148, 7.402, 19.196], [6.261, 8.799, 19.221], [6.262, 10.342, 17.265], [4.069, 5.879, 21.126], [4.145, 7.401, 23.248], [6.246, 8.969, 23.234], [6.26, 10.342, 21.178], [0.017, 11.764, 25.252], [0.011, 1.457, 27.234], [2.066, 2.878, 27.241], [2.063, 4.398, 25.286], [8.323, 0.004, 29.238], [0.019, 1.46, 31.272], [1.996, 2.992, 31.262], [2.068, 4.398, 29.205], [0.004, 5.813, 25.343], [0.014, 7.4, 27.228], [2.063, 8.805, 27.241], [2.06, 10.34, 25.299], [0.092, 5.885, 29.147], [0.02, 7.401, 31.274], [2.082, 9.007, 31.265], [2.068, 10.349, 29.199], [4.146, 11.667, 25.343], [4.141, 1.462, 27.229], [6.242, 2.798, 27.176], [6.258, 4.402, 25.301], [4.167, 11.704, 29.149], [4.147, 1.459, 31.276], [6.334, 2.916, 31.366], [6.253, 4.406, 29.223], [4.154, 5.792, 25.328], [4.148, 7.402, 27.221], [6.261, 8.799, 27.246], [6.262, 10.342, 25.29], [4.069, 5.879, 29.151], [4.145, 7.401, 31.273], [6.246, 8.969, 31.259], [6.26, 10.342, 29.203]]}, "superlattice_after_relaxing": {"cell_A": [[8.323, 0.0, 0.0], [0.0, 11.77, 0.0], [0.0, 0.0, 32.263]], "symbols": ["In", "As", "Ga", "As", "In", "As", "In", "As", "Ga", "As", "In", "As", "Ga", "As", "Ga", "As", "In", "As", "Ga", "As", "Ga", "As", "Ga", "As", "Ga", "As", "Ga", "As", "Ga", "As", "Ga", "As", "In", "As", "Ga", "As", "In", "As", "In", "As", "Ga", "As", "In", "As", "Ga", "As", "Ga", "As", "In", "As", "Ga", "As", "Ga", "As", "Ga", "As", "Ga", "As", "Ga", "As", "Ga", "As", "Ga", "As", "Zn", "Se", "Zn", "Se", "Zn", "Se", "Zn", "Se", "Zn", "Se", "Zn", "Se", "Zn", "Te", "Zn", "Se", "Zn", "Se", "Zn", "Se", "Zn", "Te", "Zn", "Te", "Zn", "Se", "Zn", "Se", "Zn", "Te", "Zn", "Se", "Zn", "Se", "Zn", "Se", "Zn", "Se", "Zn", "Se", "Zn", "Se", "Zn", "Se", "Zn", "Te", "Zn", "Se", "Zn", "Se", "Zn", "Se", "Zn", "Te", "Zn", "Te", "Zn", "Se", "Zn", "Se", "Zn", "Te", "Zn", "Se"], "positions_A": [[8.308, 11.827, 1.079], [0.007, 1.717, 3.089], [2.103, 3.063, 3.089], [2.073, 4.427, 1.036], [8.302, 11.769, 5.084], [8.226, 1.615, 7.126], [2.113, 3.025, 7.113], [2.095, 4.597, 5.018], [8.308, 5.786, 1.216], [8.232, 7.321, 3.131], [2.099, 8.782, 3.068], [2.064, 10.295, 0.956], [8.305, 5.919, 5.142], [0.016, 7.383, 7.136], [2.113, 8.797, 7.122], [2.196, 10.336, 5.191], [4.178, 11.748, 1.219], [4.172, 1.632, 3.237], [6.237, 3.058, 3.156], [6.255, 4.387, 1.084], [4.214, 11.795, 5.137], [4.287, 1.532, 7.075], [6.239, 3.037, 7.14], [6.251, 4.5, 5.163], [4.181, 5.755, 1.154], [4.265, 7.284, 3.075], [6.236, 8.777, 3.058], [6.261, 10.204, 1.059], [4.203, 5.924, 5.123], [4.172, 7.358, 7.143], [6.238, 8.775, 7.12], [6.158, 10.216, 5.087], [8.297, 11.8, 9.186], [0.017, 1.706, 11.211], [2.106, 3.08, 11.22], [2.104, 4.564, 9.244], [8.299, 11.822, 13.249], [8.224, 1.518, 15.393], [2.105, 2.912, 15.194], [2.091, 4.581, 13.175], [8.306, 5.913, 9.161], [8.229, 7.305, 11.198], [2.103, 8.767, 11.225], [2.087, 10.257, 9.087], [8.3, 5.921, 13.222], [0.006, 7.401, 15.195], [2.109, 8.777, 15.162], [2.186, 10.378, 13.299], [4.205, 11.788, 9.198], [4.171, 1.622, 11.288], [6.241, 3.055, 11.212], [6.241, 4.466, 9.159], [4.21, 11.826, 13.224], [4.28, 1.43, 15.248], [6.239, 2.928, 15.169], [6.252, 4.472, 13.247], [4.203, 5.907, 9.16], [4.273, 7.282, 11.191], [6.235, 8.76, 11.199], [6.253, 10.147, 9.177], [4.204, 5.917, 13.231], [4.169, 7.364, 15.23], [6.228, 8.766, 15.135], [6.161, 10.266, 13.167], [-0.023, 11.688, 17.208], [0.006, 1.408, 19.192], [2.06, 2.852, 19.208], [2.084, 4.495, 17.341], [8.304, -0.01, 21.193], [0.008, 1.435, 23.218], [1.986, 2.965, 23.204], [2.057, 4.368, 21.162], [-0.016, 5.903, 17.134], [0.01, 7.373, 19.138], [2.065, 8.784, 19.18], [2.081, 10.261, 17.189], [0.085, 5.861, 21.06], [-0.01, 7.364, 23.199], [2.058, 8.958, 23.187], [2.043, 10.321, 21.13], [4.183, 11.684, 17.138], [4.125, 1.404, 19.114], [6.227, 2.751, 19.056], [6.23, 4.407, 17.182], [4.143, 11.67, 21.062], [4.138, 1.437, 23.182], [6.327, 2.896, 23.26], [6.25, 4.367, 21.104], [4.174, 5.902, 17.182], [4.144, 7.381, 19.177], [6.25, 8.743, 19.216], [6.243, 10.212, 17.201], [4.065, 5.832, 21.084], [4.131, 7.368, 23.2], [6.222, 8.948, 23.188], [6.245, 10.322, 21.134], [-0.0, 11.718, 25.206], [-0.001, 1.419, 27.172], [2.058, 2.841, 27.176], [2.047, 4.376, 25.241], [8.309, -0.049, 29.158], [0.014, 1.52, 31.108], [1.987, 3.078, 31.256], [2.065, 4.371, 29.128], [-0.024, 5.779, 25.302], [0.004, 7.371, 27.192], [2.058, 8.78, 27.167], [2.051, 10.31, 25.23], [0.088, 5.837, 29.101], [0.014, 7.321, 31.267], [2.077, 8.961, 31.229], [2.052, 10.289, 29.141], [4.137, 11.648, 25.269], [4.125, 1.41, 27.181], [6.219, 2.753, 27.112], [6.235, 4.365, 25.237], [4.149, 11.644, 29.11], [4.147, 1.53, 31.149], [6.339, 2.979, 31.365], [6.248, 4.377, 29.151], [4.139, 5.772, 25.282], [4.136, 7.37, 27.187], [6.245, 8.764, 27.205], [6.244, 10.306, 25.246], [4.066, 5.826, 29.106], [4.146, 7.334, 31.248], [6.246, 8.93, 31.262], [6.247, 10.283, 29.177]]}, "run_times": ["r²SCAN+rVV10 relaxation of a strained layer in VASP, 2 runs (32 atoms): 1,132 to 1,701 s each on 16 vCPUs (AMD EPYC).", "r²SCAN and HSE06 levels of a strained layer in VASP, 2 runs (32 atoms): 1,598 to 2,224 s each on 16 vCPUs (AMD EPYC).", "r²SCAN levels of a strained layer, without and with spin–orbit coupling, in VASP, 2 runs (32 atoms): 566 to 1,049 s each on 16 vCPUs (AMD EPYC, Intel Xeon).", "r²SCAN relaxation of the superlattice in VASP (128 atoms): 4,252 s on 60 vCPUs (Intel Xeon)."]}